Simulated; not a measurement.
{"material": "amorphous Ga₀.₉Ta₀.₁O₁.₆ on 4H-SiC", "family": "amorphous insulators on GaN and silicon carbide", "design": {"channel": "4H-SiC", "host": "Ga", "guest": "Ta", "share": 0.1, "nitrogen": 0}, "what": "one periodic stack of amorphous Ga₀.₉Ta₀.₁O₁.₆ and 4H-SiC(0001), with two interfaces", "formula": "Ga38Ta4C120H24O79Si120", "method": "Quenched from the melt with the learned potential PET-MAD, and partly relaxed in r²SCAN with the channel's inner planes held. The barriers use this stack's line-up, HSE06 edges for the channel, and dielectric-dependent PBE0 edges for the vibrating glass. The channel is two mirrored halves, whose backs are capped with hydrogen and face each other across a gap.", "check_against_measurements": {"summary": "Barriers for holes were compared with 18 photoemission values from three groups, mostly of simple oxides on GaN. A change of insulator within one group's values was 0.63 eV off, against 1.03 eV for predicting no change, but among the metal oxides alone it was hardly better than predicting no change. Barriers for electrons failed the same check (1.6 eV off, no better than no change), and oxynitrides, the interface's own dipole and the other properties are unchecked.", "properties": {"barrier for holes": {"bar": "missed, with an error in a change of 0.63 eV, where 0.5 was allowed and predicting no change gives 1.03", "least_change_taken_as_resolved": "0.65 eV"}}, "failed": {"barrier for electrons": "an error in a change of 1.63 eV, against a bar of 0.50 and 1.60 for predicting no change"}}, "known_limit": "Against 12 measured cases on GaN and SiC, ten of this method's conduction edges were within about 0.8 eV, as often high as low. MgO's was about 3 eV too low, and that of an oxide of Al and Ti 1.5 eV too high. So a change in the barrier for electrons between insulators was no better than predicting none.", "caveats": ["By our own rule, a cell is partly crystallised if its cations' strongest Bragg peak is over half a perfect crystal's. Glassy ones have 0.15 to 0.4 of it, and some lie between.", "The hybrid's gaps of these glasses can miss those of real films by about 2 eV either way. Silica's is 9.9 eV against a measured 8.9 (Afanas'ev and Stesmans, 2000), and MgO's barriers on GaN are 2.3 eV for holes and 0.1 for electrons, against a measured 1.2 and 2.8 (Supardan and colleagues, 2019)."], "quench_ps": 13.8, "partly_crystallised": false, "strongest_bragg_peak_of_the_cations": 0.444, "barriers_ev": {"electrons": -0.49, "holes": 2.351}, "r2scan_gap_at_one_k_point_ev": 2.199, "largest_force_left_ev_angstrom": 0.109, "structure_from_learned_potential": {"lattice_angstrom": [[9.228, 5.328, 0.0], [-9.228, 5.328, 0.0], [0.0, 0.0, 44.92]], "sites_fractional": [["Si", 0.997, 0.4976, 0.6099], ["Si", 0.1673, 0.8352, 0.6097], ["Si", 0.9961, 0.9998, 0.6107], ["Si", 0.1627, 0.3314, 0.6105], ["Si", 0.3292, 0.6642, 0.6094], ["Si", 0.3277, 0.1688, 0.6114], ["Si", 0.4969, 0.5015, 0.6098], ["Si", 0.6637, 0.8343, 0.609], ["Si", 0.4967, 0.9995, 0.6103], ["Si", 0.6642, 0.335, 0.6103], ["Si", 0.8289, 0.6674, 0.6103], ["Si", 0.8275, 0.1646, 0.611], ["C", 0.1636, 0.6653, 0.5962], ["C", 0.3326, 0.0034, 0.5964], ["C", 0.1622, 0.1662, 0.5962], ["C", 0.3299, 0.4988, 0.596], ["C", 0.4957, 0.8322, 0.5959], ["C", 0.4977, 0.3347, 0.5967], ["C", 0.6636, 0.6673, 0.5956], ["C", 0.83, 0.0009, 0.5959], ["C", 0.6631, 0.167, 0.5966], ["C", 0.8319, 0.5014, 0.5965], ["C", 0.9981, 0.8327, 0.5967], ["C", 0.9957, 0.3307, 0.5965], ["Si", 0.166, 0.6662, 0.554], ["Si", 0.3334, 0.0011, 0.5543], ["Si", 0.1658, 0.1665, 0.5544], ["Si", 0.3328, 0.4997, 0.554], ["Si", 0.4992, 0.8331, 0.5539], ["Si", 0.4995, 0.3334, 0.5544], ["Si", 0.6662, 0.6667, 0.5539], ["Si", 0.833, 0.0006, 0.5541], ["Si", 0.6659, 0.1667, 0.5543], ["Si", 0.8332, 0.5004, 0.5542], ["Si", 0.9997, 0.8332, 0.5544], ["Si", 0.999, 0.3323, 0.5543], ["C", 0.1667, 0.5, 0.5401], ["C", 0.3333, 0.8333, 0.5401], ["C", 0.1667, 1.0, 0.5401], ["C", 0.3333, 0.3333, 0.5401], ["C", 0.5, 0.6667, 0.5401], ["C", 0.5, 0.1667, 0.5401], ["C", 0.6667, 0.5, 0.5401], ["C", 0.8333, 0.8333, 0.5401], ["C", 0.6667, 1.0, 0.5401], ["C", 0.8333, 0.3333, 0.5401], ["C", 0.0, 0.6667, 0.5401], ["C", 0.0, 0.1667, 0.5401], ["Si", 0.1667, 0.5, 0.498], ["Si", 0.3333, 0.8333, 0.498], ["Si", 0.1667, 1.0, 0.498], ["Si", 0.3333, 0.3333, 0.498], ["Si", 0.5, 0.6667, 0.498], ["Si", 0.5, 0.1667, 0.498], ["Si", 0.6667, 0.5, 0.498], ["Si", 0.8333, 0.8333, 0.498], ["Si", 0.6667, 1.0, 0.498], ["Si", 0.8333, 0.3333, 0.498], ["Si", 0.0, 0.6667, 0.498], ["Si", 0.0, 0.1667, 0.498], ["C", 0.1667, 0.6667, 0.4839], ["C", 0.3333, 0.0, 0.4839], ["C", 0.1667, 0.1667, 0.4839], ["C", 0.3333, 0.5, 0.4839], ["C", 0.5, 0.8333, 0.4839], ["C", 0.5, 0.3333, 0.4839], ["C", 0.6667, 0.6667, 0.4839], ["C", 0.8333, 0.0, 0.4839], ["C", 0.6667, 0.1667, 0.4839], ["C", 0.8333, 0.5, 0.4839], ["C", 0.0, 0.8333, 0.4839], ["C", 0.0, 0.3333, 0.4839], ["Si", 0.1667, 0.6667, 0.4419], ["Si", 0.3333, 0.0, 0.4419], ["Si", 0.1667, 0.1667, 0.4419], ["Si", 0.3333, 0.5, 0.4419], ["Si", 0.5, 0.8333, 0.4419], ["Si", 0.5, 0.3333, 0.4419], ["Si", 0.6667, 0.6667, 0.4419], ["Si", 0.8333, 0.0, 0.4419], ["Si", 0.6667, 0.1667, 0.4419], ["Si", 0.8333, 0.5, 0.4419], ["Si", 0.0, 0.8333, 0.4419], ["Si", 0.0, 0.3333, 0.4419], ["C", 1.0, 0.5, 0.428], ["C", 0.1667, 0.8333, 0.428], ["C", 0.0, 0.0, 0.428], ["C", 0.1667, 0.3333, 0.428], ["C", 0.3333, 0.6667, 0.428], ["C", 0.3333, 0.1667, 0.428], ["C", 0.5, 0.5, 0.428], ["C", 0.6667, 0.8333, 0.428], ["C", 0.5, 1.0, 0.428], ["C", 0.6667, 0.3333, 0.428], ["C", 0.8333, 0.6667, 0.428], ["C", 0.8333, 0.1667, 0.428], ["Si", 1.0, 0.5, 0.3859], ["Si", 0.1667, 0.8333, 0.3859], ["Si", 0.0, 0.0, 0.3859], ["Si", 0.1667, 0.3333, 0.3859], ["Si", 0.3333, 0.6667, 0.3859], ["Si", 0.3333, 0.1667, 0.3859], ["Si", 0.5, 0.5, 0.3859], ["Si", 0.6667, 0.8333, 0.3859], ["Si", 0.5, 1.0, 0.3859], ["Si", 0.6667, 0.3333, 0.3859], ["Si", 0.8333, 0.6667, 0.3859], ["Si", 0.8333, 0.1667, 0.3859], ["C", 0.1667, 0.6667, 0.3718], ["C", 0.3333, 0.0, 0.3718], ["C", 0.1667, 0.1667, 0.3718], ["C", 0.3333, 0.5, 0.3718], ["C", 0.5, 0.8333, 0.3718], ["C", 0.5, 0.3333, 0.3718], ["C", 0.6667, 0.6667, 0.3718], ["C", 0.8333, 0.0, 0.3718], ["C", 0.6667, 0.1667, 0.3718], ["C", 0.8333, 0.5, 0.3718], ["C", 0.0, 0.8333, 0.3718], ["C", 0.0, 0.3333, 0.3718], ["H", 0.1667, 0.6667, 0.348], ["H", 0.3333, 0.0, 0.348], ["H", 0.1667, 0.1667, 0.348], ["H", 0.3333, 0.5, 0.348], ["H", 0.5, 0.8333, 0.348], ["H", 0.5, 0.3333, 0.348], ["H", 0.6667, 0.6667, 0.348], ["H", 0.8333, 0.0, 0.348], ["H", 0.6667, 0.1667, 0.348], ["H", 0.8333, 0.5, 0.348], ["H", 0.0, 0.8333, 0.348], ["H", 0.0, 0.3333, 0.348], ["Si", 0.9982, 0.5037, 0.9982], ["Si", 0.1661, 0.8363, 0.9992], ["Si", 0.9993, 0.0049, 0.0007], ["Si", 0.1661, 0.3391, 0.9994], ["Si", 0.3393, 0.6765, 0.9979], ["Si", 0.3339, 0.1729, 0.0006], ["Si", 0.5014, 0.506, 0.9994], ["Si", 0.6718, 0.8401, 0.0013], ["Si", 0.5011, 0.0086, 0.0023], ["Si", 0.6688, 0.3408, 0.0009], ["Si", 0.8347, 0.6716, 0.9995], ["Si", 0.8323, 0.1697, 0.9991], ["C", 0.1684, 0.6694, 0.0125], ["C", 0.3325, 0.0052, 0.014], ["C", 0.168, 0.1721, 0.0137], ["C", 0.3347, 0.5068, 0.0131], ["C", 0.5033, 0.8409, 0.014], ["C", 0.5008, 0.3381, 0.0142], ["C", 0.668, 0.6707, 0.0138], ["C", 0.8343, 0.0059, 0.015], ["C", 0.6682, 0.1736, 0.0145], ["C", 0.8341, 0.5056, 0.0139], ["C", 0.0001, 0.8367, 0.014], ["C", 0.9991, 0.337, 0.0129], ["Si", 0.1669, 0.6665, 0.0551], ["Si", 0.3328, 0.0009, 0.0562], ["Si", 0.1671, 0.1677, 0.0559], ["Si", 0.3334, 0.5015, 0.0554], ["Si", 0.5003, 0.8342, 0.0561], ["Si", 0.5, 0.3342, 0.0562], ["Si", 0.667, 0.6671, 0.0559], ["Si", 0.8335, 0.0012, 0.0563], ["Si", 0.6673, 0.168, 0.0563], ["Si", 0.8337, 0.5012, 0.0559], ["Si", 0.9998, 0.8334, 0.0558], ["Si", 0.9999, 0.3341, 0.0553], ["C", 0.1667, 0.5, 0.0699], ["C", 0.3333, 0.8333, 0.0699], ["C", 0.1667, 1.0, 0.0699], ["C", 0.3333, 0.3333, 0.0699], ["C", 0.5, 0.6667, 0.0699], ["C", 0.5, 0.1667, 0.0699], ["C", 0.6667, 0.5, 0.0699], ["C", 0.8333, 0.8333, 0.0699], ["C", 0.6667, 1.0, 0.0699], ["C", 0.8333, 0.3333, 0.0699], ["C", 0.0, 0.6667, 0.0699], ["C", 0.0, 0.1667, 0.0699], ["Si", 0.1667, 0.5, 0.1121], ["Si", 0.3333, 0.8333, 0.1121], ["Si", 0.1667, 1.0, 0.1121], ["Si", 0.3333, 0.3333, 0.1121], ["Si", 0.5, 0.6667, 0.1121], ["Si", 0.5, 0.1667, 0.1121], ["Si", 0.6667, 0.5, 0.1121], ["Si", 0.8333, 0.8333, 0.1121], ["Si", 0.6667, 1.0, 0.1121], ["Si", 0.8333, 0.3333, 0.1121], ["Si", 0.0, 0.6667, 0.1121], ["Si", 0.0, 0.1667, 0.1121], ["C", 0.1667, 0.6667, 0.1261], ["C", 0.3333, 0.0, 0.1261], ["C", 0.1667, 0.1667, 0.1261], ["C", 0.3333, 0.5, 0.1261], ["C", 0.5, 0.8333, 0.1261], ["C", 0.5, 0.3333, 0.1261], ["C", 0.6667, 0.6667, 0.1261], ["C", 0.8333, 0.0, 0.1261], ["C", 0.6667, 0.1667, 0.1261], ["C", 0.8333, 0.5, 0.1261], ["C", 0.0, 0.8333, 0.1261], ["C", 0.0, 0.3333, 0.1261], ["Si", 0.1667, 0.6667, 0.1682], ["Si", 0.3333, 0.0, 0.1682], ["Si", 0.1667, 0.1667, 0.1682], ["Si", 0.3333, 0.5, 0.1682], ["Si", 0.5, 0.8333, 0.1682], ["Si", 0.5, 0.3333, 0.1682], ["Si", 0.6667, 0.6667, 0.1682], ["Si", 0.8333, 0.0, 0.1682], ["Si", 0.6667, 0.1667, 0.1682], ["Si", 0.8333, 0.5, 0.1682], ["Si", 0.0, 0.8333, 0.1682], ["Si", 0.0, 0.3333, 0.1682], ["C", 1.0, 0.5, 0.1821], ["C", 0.1667, 0.8333, 0.1821], ["C", 0.0, 0.0, 0.1821], ["C", 0.1667, 0.3333, 0.1821], ["C", 0.3333, 0.6667, 0.1821], ["C", 0.3333, 0.1667, 0.1821], ["C", 0.5, 0.5, 0.1821], ["C", 0.6667, 0.8333, 0.1821], ["C", 0.5, 1.0, 0.1821], ["C", 0.6667, 0.3333, 0.1821], ["C", 0.8333, 0.6667, 0.1821], ["C", 0.8333, 0.1667, 0.1821], ["Si", 1.0, 0.5, 0.2242], ["Si", 0.1667, 0.8333, 0.2242], ["Si", 0.0, 0.0, 0.2242], ["Si", 0.1667, 0.3333, 0.2242], ["Si", 0.3333, 0.6667, 0.2242], ["Si", 0.3333, 0.1667, 0.2242], ["Si", 0.5, 0.5, 0.2242], ["Si", 0.6667, 0.8333, 0.2242], ["Si", 0.5, 1.0, 0.2242], ["Si", 0.6667, 0.3333, 0.2242], ["Si", 0.8333, 0.6667, 0.2242], ["Si", 0.8333, 0.1667, 0.2242], ["C", 0.1667, 0.6667, 0.2382], ["C", 0.3333, 0.0, 0.2382], ["C", 0.1667, 0.1667, 0.2382], ["C", 0.3333, 0.5, 0.2382], ["C", 0.5, 0.8333, 0.2382], ["C", 0.5, 0.3333, 0.2382], ["C", 0.6667, 0.6667, 0.2382], ["C", 0.8333, 0.0, 0.2382], ["C", 0.6667, 0.1667, 0.2382], ["C", 0.8333, 0.5, 0.2382], ["C", 0.0, 0.8333, 0.2382], ["C", 0.0, 0.3333, 0.2382], ["H", 0.1667, 0.6667, 0.2621], ["H", 0.3333, 0.0, 0.2621], ["H", 0.1667, 0.1667, 0.2621], ["H", 0.3333, 0.5, 0.2621], ["H", 0.5, 0.8333, 0.2621], ["H", 0.5, 0.3333, 0.2621], ["H", 0.6667, 0.6667, 0.2621], ["H", 0.8333, 0.0, 0.2621], ["H", 0.6667, 0.1667, 0.2621], ["H", 0.8333, 0.5, 0.2621], ["H", 0.0, 0.8333, 0.2621], ["H", 0.0, 0.3333, 0.2621], ["Ga", 0.6588, 0.2103, 0.7793], ["Ga", 0.6683, 0.9949, 0.6731], ["O", 0.7949, 0.1733, 0.806], ["O", 0.6454, 0.8321, 0.8137], ["O", 0.4955, 0.5073, 0.6468], ["O", 0.9884, 0.0058, 0.9651], ["O", 0.8455, 0.4924, 0.8523], ["O", 0.3223, 0.6574, 0.6468], ["O", 0.1716, 0.3384, 0.9631], ["O", 0.8782, 0.896, 0.7486], ["O", 0.3496, 0.1899, 0.9624], ["Ga", 0.8637, 0.8539, 0.9428], ["O", 0.6697, 0.4854, 0.904], ["Ga", 0.9577, 0.1786, 0.791], ["O", 0.9759, 0.2089, 0.7493], ["O", 0.6783, 0.8448, 0.9644], ["Ga", 0.1316, 0.4925, 0.8294], ["O", 0.8093, 0.1625, 0.6479], ["O", 0.6846, 0.1766, 0.6963], ["O", 0.8866, 0.7672, 0.8507], ["O", 0.4996, 0.1721, 0.9059], ["O", 0.1546, 0.4854, 0.8686], ["Ga", 0.2917, 0.4611, 0.7851], ["O", 0.4862, 0.3344, 0.6925], ["O", 0.6668, 0.3424, 0.9633], ["Ga", 0.4984, 0.3461, 0.8159], ["O", 0.3685, 0.7053, 0.9617], ["Ga", 0.6518, 0.8543, 0.8842], ["Ga", 0.796, 0.5262, 0.7669], ["O", 0.8526, 0.6886, 0.7936], ["Ta", 0.7028, 0.3544, 0.8755], ["Ga", 0.139, 0.4785, 0.6727], ["Ga", 0.8837, 0.7403, 0.891], ["O", 0.8096, 0.6678, 0.6468], ["O", 0.8003, 0.3581, 0.7533], ["Ga", 0.1499, 0.6518, 0.769], ["O", 0.6611, 0.0705, 0.7516], ["O", 0.1598, 0.6728, 0.6932], ["Ga", 0.3202, 0.1811, 0.7612], ["Ga", 0.5083, 0.1803, 0.9457], ["O", 0.1476, 0.1908, 0.7042], ["O", 0.5028, 0.0183, 0.9647], ["O", 0.4559, 0.4896, 0.8081], ["O", 0.3498, 0.1665, 0.8019], ["O", 0.1182, 0.8536, 0.8081], ["O", 0.1997, 0.5167, 0.7549], ["Ga", 0.4915, 0.6629, 0.828], ["O", 0.1198, 0.3361, 0.8078], ["O", 0.9825, 0.9908, 0.6463], ["O", 0.9957, 0.4826, 0.6467], ["O", 0.9878, 0.1972, 0.9071], ["Ga", 0.4665, 0.6428, 0.6735], ["O", 0.1681, 0.3402, 0.647], ["Ga", 0.9531, 0.6656, 0.825], ["O", 0.1915, 0.8406, 0.6456], ["Ga", 0.1561, 0.349, 0.7294], ["Ga", 0.6516, 0.4933, 0.6737], ["O", 0.4965, 0.9845, 0.647], ["O", 0.1493, 0.0126, 0.7522], ["O", 0.7914, 0.9903, 0.8584], ["Ga", 0.511, 0.4841, 0.8859], ["O", 0.8164, 0.4991, 0.6926], ["O", 0.4842, 0.8209, 0.6896], ["O", 0.6618, 0.3755, 0.7965], ["Ga", 0.9827, 0.6607, 0.7069], ["O", 0.0218, 0.8954, 0.9141], ["O", 0.5394, 0.6515, 0.8678], ["O", 0.9658, 0.8273, 0.6982], ["O", 0.6302, 0.9778, 0.9139], ["O", 0.5305, 0.3632, 0.857], ["O", 0.3106, 0.8379, 0.7701], ["O", 0.9811, 0.3536, 0.6991], ["O", 0.9786, 0.5012, 0.9625], ["O", 0.4977, 0.4982, 0.9632], ["O", 0.5094, 0.8809, 0.861], ["O", 0.6642, 0.8374, 0.6458], ["Ga", 0.8275, 0.1792, 0.924], ["O", 0.5493, 0.7653, 0.7512], ["Ga", 0.6619, 0.0263, 0.8319], ["Ta", 0.4404, 0.9949, 0.8813], ["O", 0.8129, 0.1601, 0.9636], ["Ga", 0.295, 0.291, 0.6749], ["Ga", 0.1258, 0.8055, 0.9256], ["O", 0.7977, 0.3303, 0.9112], ["Ga", 0.14, 0.3525, 0.8935], ["O", 0.3302, 0.9972, 0.8512], ["Ga", 0.3178, 0.9729, 0.809], ["Ga", 0.5295, 0.8683, 0.9475], ["Ga", 0.8275, 0.2285, 0.7303], ["Ga", 0.0332, 0.0051, 0.7199], ["O", 0.9624, 0.011, 0.8034], ["O", 0.1744, 0.8453, 0.9639], ["O", 0.0433, 0.5708, 0.8064], ["Ga", 0.0037, 0.884, 0.7799], ["O", 0.4881, 0.1905, 0.7487], ["O", 0.6339, 0.6559, 0.6917], ["O", 0.6406, 0.165, 0.8597], ["O", 0.3036, 0.8634, 0.9079], ["O", 0.6765, 0.3495, 0.6468], ["O", 0.3274, 0.3855, 0.9058], ["Ta", 0.6973, 0.7592, 0.7313], ["Ga", 0.8405, 0.8404, 0.668], ["Ga", 0.8293, 0.885, 0.8303], ["O", 0.9966, 0.6535, 0.748], ["O", 0.3175, 0.1754, 0.6469], ["Ga", 0.8266, 0.342, 0.6715], ["O", 0.2976, 0.478, 0.6934], ["O", 0.7848, 0.9393, 0.6976], ["Ga", 0.8348, 0.4996, 0.9387], ["O", 0.5173, 0.0201, 0.8027], ["O", 0.6956, 0.5953, 0.7442], ["O", 0.8331, 0.6724, 0.9623], ["O", 0.961, 0.6348, 0.9101], ["O", 0.7451, 0.7821, 0.9087], ["Ga", 0.5123, 0.187, 0.7085], ["Ta", 0.3216, 0.8468, 0.6759], ["Ga", 0.3327, 0.3551, 0.9466], ["O", 0.316, 0.6223, 0.8123], ["O", 0.3576, 0.0024, 0.6985], ["O", 0.293, 0.3368, 0.7556], ["Ga", 0.5056, 0.9026, 0.7662]]}, "structure_after_r2scan": {"lattice_angstrom": [[9.228, 5.328, 0.0], [-9.228, 5.328, 0.0], [0.0, 0.0, 44.92]], "sites_fractional": [["Si", 0.9976, 0.4938, 0.61], ["Si", 0.1677, 0.8315, 0.6098], ["Si", 0.9968, 0.996, 0.6108], ["Si", 0.1633, 0.3276, 0.6103], ["Si", 0.3298, 0.6605, 0.6095], ["Si", 0.3285, 0.1645, 0.6111], ["Si", 0.4971, 0.4974, 0.6098], ["Si", 0.6645, 0.8305, 0.609], ["Si", 0.497, 0.9953, 0.6103], ["Si", 0.6646, 0.3309, 0.6102], ["Si", 0.829, 0.6629, 0.6103], ["Si", 0.828, 0.1606, 0.6108], ["C", 0.164, 0.6621, 0.5964], ["C", 0.3328, 0.9995, 0.5965], ["C", 0.1627, 0.1627, 0.5962], ["C", 0.3303, 0.4956, 0.596], ["C", 0.4965, 0.8288, 0.5961], ["C", 0.4982, 0.3312, 0.5968], ["C", 0.6638, 0.6638, 0.5958], ["C", 0.8307, 0.9974, 0.5961], ["C", 0.6633, 0.1634, 0.5967], ["C", 0.8323, 0.4977, 0.5966], ["C", 0.9985, 0.8292, 0.5969], ["C", 0.9963, 0.3275, 0.5965], ["Si", 0.166, 0.6656, 0.5541], ["Si", 0.3335, 0.0005, 0.5543], ["Si", 0.1657, 0.1658, 0.5543], ["Si", 0.3329, 0.4992, 0.554], ["Si", 0.4993, 0.8324, 0.554], ["Si", 0.4996, 0.3329, 0.5544], ["Si", 0.6661, 0.6661, 0.5539], ["Si", 0.8331, 0.0, 0.5541], ["Si", 0.6658, 0.166, 0.5543], ["Si", 0.8334, 0.4999, 0.5543], ["Si", 0.9998, 0.8325, 0.5545], ["Si", 0.9991, 0.3317, 0.5543], ["C", 0.1667, 0.5, 0.5401], ["C", 0.3333, 0.8333, 0.5401], ["C", 0.1667, 1.0, 0.5401], ["C", 0.3333, 0.3333, 0.5401], ["C", 0.5, 0.6667, 0.5401], ["C", 0.5, 0.1667, 0.5401], ["C", 0.6667, 0.5, 0.5401], ["C", 0.8333, 0.8333, 0.5401], ["C", 0.6667, 1.0, 0.5401], ["C", 0.8333, 0.3333, 0.5401], ["C", 0.0, 0.6667, 0.5401], ["C", 0.0, 0.1667, 0.5401], ["Si", 0.1667, 0.5, 0.498], ["Si", 0.3333, 0.8333, 0.498], ["Si", 0.1667, 1.0, 0.498], ["Si", 0.3333, 0.3333, 0.498], ["Si", 0.5, 0.6667, 0.498], ["Si", 0.5, 0.1667, 0.498], ["Si", 0.6667, 0.5, 0.498], ["Si", 0.8333, 0.8333, 0.498], ["Si", 0.6667, 1.0, 0.498], ["Si", 0.8333, 0.3333, 0.498], ["Si", 0.0, 0.6667, 0.498], ["Si", 0.0, 0.1667, 0.498], ["C", 0.1667, 0.6667, 0.4839], ["C", 0.3333, 0.0, 0.4839], ["C", 0.1667, 0.1667, 0.4839], ["C", 0.3333, 0.5, 0.4839], ["C", 0.5, 0.8333, 0.4839], ["C", 0.5, 0.3333, 0.4839], ["C", 0.6667, 0.6667, 0.4839], ["C", 0.8333, 0.0, 0.4839], ["C", 0.6667, 0.1667, 0.4839], ["C", 0.8333, 0.5, 0.4839], ["C", 0.0, 0.8333, 0.4839], ["C", 0.0, 0.3333, 0.4839], ["Si", 0.1667, 0.6667, 0.4419], ["Si", 0.3333, 0.0, 0.4419], ["Si", 0.1667, 0.1667, 0.4419], ["Si", 0.3333, 0.5, 0.4419], ["Si", 0.5, 0.8333, 0.4419], ["Si", 0.5, 0.3333, 0.4419], ["Si", 0.6667, 0.6667, 0.4419], ["Si", 0.8333, 0.0, 0.4419], ["Si", 0.6667, 0.1667, 0.4419], ["Si", 0.8333, 0.5, 0.4419], ["Si", 0.0, 0.8333, 0.4419], ["Si", 0.0, 0.3333, 0.4419], ["C", 1.0, 0.5, 0.428], ["C", 0.1667, 0.8333, 0.428], ["C", 0.0, 0.0, 0.428], ["C", 0.1667, 0.3333, 0.428], ["C", 0.3333, 0.6667, 0.428], ["C", 0.3333, 0.1667, 0.428], ["C", 0.5, 0.5, 0.428], ["C", 0.6667, 0.8333, 0.428], ["C", 0.5, 1.0, 0.428], ["C", 0.6667, 0.3333, 0.428], ["C", 0.8333, 0.6667, 0.428], ["C", 0.8333, 0.1667, 0.428], ["Si", 1.0, 0.5, 0.3859], ["Si", 0.1667, 0.8333, 0.3859], ["Si", 0.0, 0.0, 0.3859], ["Si", 0.1667, 0.3333, 0.3859], ["Si", 0.3333, 0.6667, 0.3859], ["Si", 0.3333, 0.1667, 0.3859], ["Si", 0.5, 0.5, 0.3859], ["Si", 0.6667, 0.8333, 0.3859], ["Si", 0.5, 1.0, 0.3859], ["Si", 0.6667, 0.3333, 0.3859], ["Si", 0.8333, 0.6667, 0.3859], ["Si", 0.8333, 0.1667, 0.3859], ["C", 0.1667, 0.6667, 0.3718], ["C", 0.3333, 0.0, 0.3718], ["C", 0.1667, 0.1667, 0.3718], ["C", 0.3333, 0.5, 0.3718], ["C", 0.5, 0.8333, 0.3718], ["C", 0.5, 0.3333, 0.3718], ["C", 0.6667, 0.6667, 0.3718], ["C", 0.8333, 0.0, 0.3718], ["C", 0.6667, 0.1667, 0.3718], ["C", 0.8333, 0.5, 0.3718], ["C", 0.0, 0.8333, 0.3718], ["C", 0.0, 0.3333, 0.3718], ["H", 0.1667, 0.6667, 0.348], ["H", 0.3333, 0.0, 0.348], ["H", 0.1667, 0.1667, 0.348], ["H", 0.3333, 0.5, 0.348], ["H", 0.5, 0.8333, 0.348], ["H", 0.5, 0.3333, 0.348], ["H", 0.6667, 0.6667, 0.348], ["H", 0.8333, 0.0, 0.348], ["H", 0.6667, 0.1667, 0.348], ["H", 0.8333, 0.5, 0.348], ["H", 0.0, 0.8333, 0.348], ["H", 0.0, 0.3333, 0.348], ["Si", 0.0012, 0.5008, 0.9991], ["Si", 0.1668, 0.8338, 0.999], ["Si", 0.9998, 0.0017, 0.0002], ["Si", 0.1678, 0.3364, 0.9991], ["Si", 0.3397, 0.6735, 0.9979], ["Si", 0.3355, 0.1697, 0.0005], ["Si", 0.5025, 0.5036, 0.9994], ["Si", 0.6728, 0.8373, 0.0013], ["Si", 0.502, 0.0054, 0.0022], ["Si", 0.6701, 0.3382, 0.0009], ["Si", 0.836, 0.6685, 0.9996], ["Si", 0.8337, 0.1672, 0.9993], ["C", 0.1697, 0.668, 0.0127], ["C", 0.3335, 0.0023, 0.0137], ["C", 0.1689, 0.1692, 0.0132], ["C", 0.3355, 0.5044, 0.013], ["C", 0.5042, 0.8383, 0.0139], ["C", 0.5021, 0.336, 0.014], ["C", 0.6692, 0.6683, 0.0136], ["C", 0.8356, 0.0036, 0.0148], ["C", 0.669, 0.1711, 0.0143], ["C", 0.8355, 0.5028, 0.0138], ["C", 0.0013, 0.8346, 0.0138], ["C", 0.001, 0.3341, 0.0131], ["Si", 0.1672, 0.6664, 0.0552], ["Si", 0.3328, 0.0003, 0.0561], ["Si", 0.167, 0.167, 0.0557], ["Si", 0.3334, 0.501, 0.0554], ["Si", 0.5005, 0.8339, 0.0561], ["Si", 0.5002, 0.3338, 0.0561], ["Si", 0.6671, 0.6667, 0.0559], ["Si", 0.8337, 0.0008, 0.0562], ["Si", 0.6674, 0.1676, 0.0563], ["Si", 0.8337, 0.5006, 0.056], ["Si", 0.9999, 0.8331, 0.0557], ["Si", 0.0004, 0.3333, 0.0555], ["C", 0.1667, 0.5, 0.0699], ["C", 0.3333, 0.8333, 0.0699], ["C", 0.1667, 1.0, 0.0699], ["C", 0.3333, 0.3333, 0.0699], ["C", 0.5, 0.6667, 0.0699], ["C", 0.5, 0.1667, 0.0699], ["C", 0.6667, 0.5, 0.0699], ["C", 0.8333, 0.8333, 0.0699], ["C", 0.6667, 1.0, 0.0699], ["C", 0.8333, 0.3333, 0.0699], ["C", 0.0, 0.6667, 0.0699], ["C", 0.0, 0.1667, 0.0699], ["Si", 0.1667, 0.5, 0.1121], ["Si", 0.3333, 0.8333, 0.1121], ["Si", 0.1667, 1.0, 0.1121], ["Si", 0.3333, 0.3333, 0.1121], ["Si", 0.5, 0.6667, 0.1121], ["Si", 0.5, 0.1667, 0.1121], ["Si", 0.6667, 0.5, 0.1121], ["Si", 0.8333, 0.8333, 0.1121], ["Si", 0.6667, 1.0, 0.1121], ["Si", 0.8333, 0.3333, 0.1121], ["Si", 0.0, 0.6667, 0.1121], ["Si", 0.0, 0.1667, 0.1121], ["C", 0.1667, 0.6667, 0.1261], ["C", 0.3333, 0.0, 0.1261], ["C", 0.1667, 0.1667, 0.1261], ["C", 0.3333, 0.5, 0.1261], ["C", 0.5, 0.8333, 0.1261], ["C", 0.5, 0.3333, 0.1261], ["C", 0.6667, 0.6667, 0.1261], ["C", 0.8333, 0.0, 0.1261], ["C", 0.6667, 0.1667, 0.1261], ["C", 0.8333, 0.5, 0.1261], ["C", 0.0, 0.8333, 0.1261], ["C", 0.0, 0.3333, 0.1261], ["Si", 0.1667, 0.6667, 0.1682], ["Si", 0.3333, 0.0, 0.1682], ["Si", 0.1667, 0.1667, 0.1682], ["Si", 0.3333, 0.5, 0.1682], ["Si", 0.5, 0.8333, 0.1682], ["Si", 0.5, 0.3333, 0.1682], ["Si", 0.6667, 0.6667, 0.1682], ["Si", 0.8333, 0.0, 0.1682], ["Si", 0.6667, 0.1667, 0.1682], ["Si", 0.8333, 0.5, 0.1682], ["Si", 0.0, 0.8333, 0.1682], ["Si", 0.0, 0.3333, 0.1682], ["C", 1.0, 0.5, 0.1821], ["C", 0.1667, 0.8333, 0.1821], ["C", 0.0, 0.0, 0.1821], ["C", 0.1667, 0.3333, 0.1821], ["C", 0.3333, 0.6667, 0.1821], ["C", 0.3333, 0.1667, 0.1821], ["C", 0.5, 0.5, 0.1821], ["C", 0.6667, 0.8333, 0.1821], ["C", 0.5, 1.0, 0.1821], ["C", 0.6667, 0.3333, 0.1821], ["C", 0.8333, 0.6667, 0.1821], ["C", 0.8333, 0.1667, 0.1821], ["Si", 1.0, 0.5, 0.2242], ["Si", 0.1667, 0.8333, 0.2242], ["Si", 0.0, 0.0, 0.2242], ["Si", 0.1667, 0.3333, 0.2242], ["Si", 0.3333, 0.6667, 0.2242], ["Si", 0.3333, 0.1667, 0.2242], ["Si", 0.5, 0.5, 0.2242], ["Si", 0.6667, 0.8333, 0.2242], ["Si", 0.5, 1.0, 0.2242], ["Si", 0.6667, 0.3333, 0.2242], ["Si", 0.8333, 0.6667, 0.2242], ["Si", 0.8333, 0.1667, 0.2242], ["C", 0.1667, 0.6667, 0.2382], ["C", 0.3333, 0.0, 0.2382], ["C", 0.1667, 0.1667, 0.2382], ["C", 0.3333, 0.5, 0.2382], ["C", 0.5, 0.8333, 0.2382], ["C", 0.5, 0.3333, 0.2382], ["C", 0.6667, 0.6667, 0.2382], ["C", 0.8333, 0.0, 0.2382], ["C", 0.6667, 0.1667, 0.2382], ["C", 0.8333, 0.5, 0.2382], ["C", 0.0, 0.8333, 0.2382], ["C", 0.0, 0.3333, 0.2382], ["H", 0.1667, 0.6667, 0.2621], ["H", 0.3333, 0.0, 0.2621], ["H", 0.1667, 0.1667, 0.2621], ["H", 0.3333, 0.5, 0.2621], ["H", 0.5, 0.8333, 0.2621], ["H", 0.5, 0.3333, 0.2621], ["H", 0.6667, 0.6667, 0.2621], ["H", 0.8333, 0.0, 0.2621], ["H", 0.6667, 0.1667, 0.2621], ["H", 0.8333, 0.5, 0.2621], ["H", 0.0, 0.8333, 0.2621], ["H", 0.0, 0.3333, 0.2621], ["Ga", 0.6751, 0.1961, 0.7798], ["Ga", 0.6707, 0.9839, 0.6729], ["O", 0.8071, 0.1585, 0.8064], ["O", 0.6573, 0.8181, 0.8138], ["O", 0.495, 0.4994, 0.647], ["O", 0.9881, 0.9984, 0.9644], ["O", 0.8573, 0.4761, 0.8515], ["O", 0.3243, 0.6512, 0.6471], ["O", 0.1753, 0.3353, 0.9626], ["O", 0.8867, 0.8821, 0.7484], ["O", 0.3539, 0.1852, 0.962], ["Ga", 0.8649, 0.844, 0.9426], ["O", 0.6873, 0.4914, 0.9002], ["Ga", 0.9682, 0.1624, 0.7905], ["O", 0.9857, 0.1965, 0.7489], ["O", 0.6787, 0.8408, 0.9643], ["Ga", 0.1419, 0.477, 0.8289], ["O", 0.81, 0.1549, 0.6478], ["O", 0.687, 0.1643, 0.6963], ["O", 0.8878, 0.746, 0.8515], ["O", 0.5088, 0.1664, 0.9055], ["O", 0.1625, 0.4682, 0.8682], ["Ga", 0.3015, 0.445, 0.7848], ["O", 0.4896, 0.3239, 0.6924], ["O", 0.6703, 0.3393, 0.9629], ["Ga", 0.507, 0.3273, 0.8151], ["O", 0.3679, 0.7005, 0.9617], ["Ga", 0.6545, 0.8419, 0.8845], ["Ga", 0.8042, 0.5104, 0.7664], ["O", 0.8615, 0.6703, 0.7934], ["Ta", 0.7123, 0.3414, 0.8747], ["Ga", 0.1401, 0.4679, 0.6724], ["Ga", 0.8658, 0.7052, 0.8921], ["O", 0.8097, 0.6596, 0.647], ["O", 0.8134, 0.3446, 0.7537], ["Ga", 0.1582, 0.6361, 0.7688], ["O", 0.6724, 0.0572, 0.7516], ["O", 0.1636, 0.6615, 0.6931], ["Ga", 0.329, 0.164, 0.7606], ["Ga", 0.5127, 0.1752, 0.9455], ["O", 0.1557, 0.1769, 0.7042], ["O", 0.5045, 0.0134, 0.9644], ["O", 0.4688, 0.4735, 0.8068], ["O", 0.3584, 0.1485, 0.8013], ["O", 0.1246, 0.8393, 0.8086], ["O", 0.2094, 0.5021, 0.7549], ["Ga", 0.5042, 0.646, 0.8266], ["O", 0.1301, 0.3193, 0.8077], ["O", 0.985, 0.9855, 0.6465], ["O", 0.9966, 0.4756, 0.6469], ["O", 0.9892, 0.1843, 0.9069], ["Ga", 0.4691, 0.6341, 0.6737], ["O", 0.1688, 0.3329, 0.647], ["Ga", 0.9623, 0.6518, 0.8252], ["O", 0.1924, 0.8343, 0.6458], ["Ga", 0.1677, 0.3357, 0.7293], ["Ga", 0.6544, 0.4832, 0.6733], ["O", 0.4962, 0.9761, 0.6471], ["O", 0.1573, 0.9952, 0.7521], ["O", 0.7976, 0.9756, 0.8588], ["Ga", 0.514, 0.4679, 0.8843], ["O", 0.8179, 0.4869, 0.6929], ["O", 0.4866, 0.8116, 0.6897], ["O", 0.6721, 0.3586, 0.7964], ["Ga", 0.9864, 0.6471, 0.7066], ["O", 0.0113, 0.8733, 0.9131], ["O", 0.5425, 0.6351, 0.8668], ["O", 0.969, 0.8137, 0.698], ["O", 0.633, 0.9709, 0.9139], ["O", 0.5365, 0.3454, 0.8564], ["O", 0.3201, 0.822, 0.7715], ["O", 0.981, 0.3403, 0.6984], ["O", 0.9876, 0.4939, 0.9634], ["O", 0.4999, 0.4951, 0.963], ["O", 0.5158, 0.8692, 0.8617], ["O", 0.6662, 0.8305, 0.646], ["Ga", 0.8294, 0.167, 0.9242], ["O", 0.557, 0.7504, 0.7519], ["Ga", 0.6707, 0.0109, 0.832], ["Ta", 0.4471, 0.9847, 0.8816], ["O", 0.815, 0.157, 0.9636], ["Ga", 0.2991, 0.2826, 0.6743], ["Ga", 0.1255, 0.7967, 0.9254], ["O", 0.8029, 0.3213, 0.9114], ["Ga", 0.145, 0.3377, 0.8939], ["O", 0.3406, 0.9839, 0.8505], ["Ga", 0.3257, 0.9549, 0.8085], ["Ga", 0.5295, 0.8616, 0.9477], ["Ga", 0.8369, 0.2161, 0.7294], ["Ga", 0.0418, 0.9911, 0.7199], ["O", 0.9699, 0.9939, 0.8035], ["O", 0.1738, 0.8413, 0.9635], ["O", 0.056, 0.559, 0.8065], ["Ga", 0.0098, 0.8667, 0.7797], ["O", 0.4979, 0.1782, 0.748], ["O", 0.6342, 0.6425, 0.6923], ["O", 0.6503, 0.1526, 0.8594], ["O", 0.3063, 0.8584, 0.908], ["O", 0.6772, 0.342, 0.6469], ["O", 0.3332, 0.3704, 0.9055], ["Ta", 0.7041, 0.7461, 0.7312], ["Ga", 0.846, 0.8332, 0.6677], ["Ga", 0.8404, 0.8713, 0.8315], ["O", 0.006, 0.6391, 0.7477], ["O", 0.3198, 0.1674, 0.6467], ["Ga", 0.8276, 0.3305, 0.6709], ["O", 0.2985, 0.4647, 0.6938], ["O", 0.7879, 0.9267, 0.6978], ["Ga", 0.8463, 0.4887, 0.94], ["O", 0.5292, 0.0063, 0.8027], ["O", 0.706, 0.5842, 0.7444], ["O", 0.836, 0.6653, 0.9623], ["O", 0.9677, 0.6195, 0.9108], ["O", 0.7388, 0.7673, 0.9095], ["Ga", 0.5163, 0.1758, 0.7078], ["Ta", 0.3234, 0.8376, 0.6753], ["Ga", 0.3369, 0.3493, 0.947], ["O", 0.3268, 0.604, 0.812], ["O", 0.3588, 0.9912, 0.6988], ["O", 0.3003, 0.3191, 0.7556], ["Ga", 0.5161, 0.89, 0.7663]]}, "definitions": "The barrier for holes is the channel's valence edge less the insulator's, and that for electrons is the insulator's conduction edge less the channel's. By our own rule, the glass's valence edge passes over one filled level for every 20 anions, which in oxides usually puts it 0.2 to 0.7 eV under the highest, and with nitrogen can put it further. Its conduction edge passes over up to as many empty levels that are spread over fewer than ten atoms.", "run_times": ["r²SCAN and HSE06 on the channel's crystal (8 atoms): 8 s on 16 vCPUs (Intel Xeon).", "melt, quench and vibrations of the glass with PET-MAD, 6 runs (120 atoms): 2,611 to 5,065 s each on 4 vCPUs (AMD EPYC).", "r²SCAN relaxation of the glass in the DFT code, 6 runs (120 atoms): 136 to 478 s each on 16 vCPUs (AMD EPYC, Intel Xeon).", "levels of the glass in the DFT code, once with HSE06 and twice with dielectric-dependent PBE0, 6 runs (120 atoms): 366 to 683 s each on 16 vCPUs (AMD EPYC).", "melt and quench of the insulator on the channel with PET-MAD, 10 runs (289 atoms): 728 to 1,948 s each on 16 vCPUs (AMD EPYC, Intel Xeon).", "r²SCAN relaxation of the stack in the DFT code, 10 runs (385 atoms): 192 to 525 s each on 16 vCPUs (AMD EPYC, Intel Xeon)."]}